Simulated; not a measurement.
{"formula": "SrIn2As2", "space_group": "P6_3/mmc", "property": "relaxed structure and ground state", "method": {"name": "revPBE+D3", "program": "dft", "in_general": "The crystal is relaxed with density functional theory in a plane-wave PAW code, using revPBE+D3, with spin. That is revPBE, a GGA functional, with the D3(BJ) correction for dispersion forces. DFT starts from a learned potential's guess (PET-MAD or PET-OMat) where that lies near the starting structure, and from the starting structure too where the guess goes far. A few collinear magnetic orders are tried wherever a moment survives, and the relaxation keeps the starting symmetry unless such an order lowers it. All this is at 0 K, for perfectly ordered crystals, without zero-point energy, spin–orbit coupling or a Hubbard U."}, "structure": {"cell": {"a": 4.225, "c": 18.034}, "sites": [["Sr", "2a", 0, 0, 0], ["In", "4f", "1/3", "2/3", 0.1731], ["As", "4f", "1/3", "2/3", 0.6074]], "relaxed_in": "revPBE+D3", "starting_structure": "a calculated one from the Materials Project", "before_relaxation": {"space_group": "P6_3/mmc", "cell": {"a": 4.259, "c": 18.205}, "sites": [["Sr", "2a", 0, 0, 0], ["In", "4f", "1/3", "2/3", 0.1731], ["As", "4f", "1/3", "2/3", 0.6088]]}}, "values": {"volume_Å3_per_atom": 27.88, "density_g_per_cm3": 5.56, "formation_energy_eV_per_atom": -0.575, "band_gap_eV": 0.0, "magnetic_order": "none"}, "notes_on_the_results": {"notes": ["Relaxed SrIn₂As₂: space group P6_3/mmc, 10 atoms in the primitive cell, 27.88 Å³ per atom, 5.56 g/cm³", "Neighbours: Sr has 6 As at 3.11 Å [SrAs₆ octahedron, angles 85 to 95°]. In has 3 As at 2.71 Å and 1 In at 2.77 Å [InAs₃, with angles of 102°]. As has 3 In at 2.71 Å and 3 Sr at 3.11 Å. The shortest Sr–In distance is 3.96 Å.", "Formation energy: −0.575 eV per atom, from fcc Sr (space group Fm-3m), fcc In (space group Fm-3m, not its usual form) and grey As (space group R-3m).", "Magnetism: no moments survive from a start with parallel spins.", "Band gap (revPBE+D3): none, or under 0.05 eV, as the valence and conduction bands touch or nearly do. They are at most 0.01 eV apart, and the search goes no further. The density of states at the Fermi level, averaged over about 0.1 eV, is under 0.02 per eV per atom."]}, "run_times": {"this_calculation": ["revPBE+D3 single point, 4 runs (10 atoms): from 5 s (72 k-points, light settings) to 14 s (54 k-points, spin-polarised) on 4 vCPUs (AMD EPYC), summing to 33 s.", "revPBE+D3 relaxation (10 atoms, 98 k-points, 6 steps): 17 s on 4 vCPUs (AMD EPYC).", "revPBE+D3 single point with band energies, 4 runs (10 atoms, 128 k-points): from 8 s (bands at 13 k-points) to 18 s (bands at 66 k-points) on 4 vCPUs (AMD EPYC), summing to 46 s.", "revPBE+D3 single point with band energies (10 atoms, 128 k-points, bands at 246 k-points): 7 s on 16 vCPUs (AMD EPYC).", "s-dftd3, D3 dispersion energies at several volumes (10 atoms): 1 s on 4 vCPUs (AMD EPYC).", "Together these used 8.3 vCPU-minutes."]}}